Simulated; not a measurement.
{"title": "HF breaking the Si–Si back bond of (*Ge)(*Si)(*SiH)SiF, with H₂O as the proton's relay, on Si(100)-(2×1), with one H on each dimer atom", "sort": "cleavage of a back bond", "process": "chemical etching, by neutral molecules or atoms in a vacuum, with no ions, light or solvent", "equation": "(*Ge)(*Si)(*SiH)SiF + HF(g) + H₂O(g) → (*Ge)(*SiH)SiF₂ + *SiH + H₂O(g)", "notation": "A star marks an atom that is bound to the rest of the solid, a dot a dangling bond, and (g) one molecule or atom in the gas.", "surface": "Si(100)-(2×1), with one H on each dimer atom. Ge took the place of one of the Si atoms that bind the reacting atom to the solid. On the reacting Si atom, F took the place of H.", "molecules": ["HF, hydrogen fluoride", "H₂O, water"], "series": [{"series": "A molecule breaks one of a surface atom's bonds (the etchant: HF; the surface: Si(100)-(2×1), with one H on each dimer atom; the site: 1; the bond: to *Si (a back bond); the atom's end groups: F; the atom's bonds to the solid: 3; the atom's replaced neighbours: 1 Ge)", "what_changes": "the proton's relay", "here": "H₂O"}, {"series": "A molecule breaks one of a surface atom's bonds (the etchant: HF; the proton's relay: H₂O; the surface: Si(100)-(2×1), with one H on each dimer atom; the site: 1; the atom's end groups: F; the atom's bonds to the solid: 3; the atom's replaced neighbours: 1 Ge; the kind of bond: one to the solid)", "what_changes": "the bond", "here": "to *Si (a back bond)"}, {"series": "A molecule breaks one of a surface atom's bonds (the etchant: HF; the proton's relay: H₂O; the surface: Si(100)-(2×1), with one H on each dimer atom; the site: 1; the atom's end groups: F; the atom's bonds to the solid: 3; the kind of bond: one to the solid)", "what_changes": "the atom's replaced neighbours, and where an atom has unlike bonds the one that breaks", "here": "1 Ge, bond to *Si (a back bond)"}], "method": {"slab": "The slab was cut from the bulk crystal, with 7 atomic layers and an H-capped back. The lowest 2 layers and their H are held. For this record DFT relaxed all but the 32 held atoms of the slab's 80 (GeSi₅₅H₂₃F), in a periodic cell of 10.87 by 10.87 Å at 90° (1.18 nm²) that is 25 Å high.", "dft": "Plane-wave PAW DFT, with a cutoff of 570 eV (around which the plane waves fade out), a 2×2 mesh of k-points shifted from Γ by 0.5 and 0.5 of a step, Gaussian smearing of 0.01 eV and a dipole correction. Each gas is one molecule in a box, at the same cutoff. Structures were converged on r²SCAN+rVV10's own forces, to 0.03 eV/Å unless a doubt says otherwise, by our optimiser, in which a learned potential only chooses the next point. Each energy is then a single point with a search for lower electronic states, magnetic ones included. The values in HSE06-D3(BJ), rev-vdW-DF2, RPBE and ωB97M-V are such single points on r²SCAN+rVV10's structures, and not those methods' own minima or saddles. RPBE has no dispersion term, so can put a state that dispersion binds, as it does a large adsorbed molecule, far too high.", "search": "Paths were searched with the potential PET-MAD (PET-MAD-S 1.6, learned from r²SCAN without spin), with D3(BJ) added. From 1 choice of reacting atoms it relaxed 176 poses with the bonds half made, tried to climb from 5 of them to saddles, and drove the bonds from 16 other starts, and found 8 paths, repeats included. 8 of the lowest paths were then tried in DFT. The record gives one that runs downhill from the gas if there is one, and otherwise the lowest, preferring those without side reactions. Each saddle has a negative curvature in DFT, and was followed down on both sides. A lower path, or another reaction altogether, may exist. Any barrier between the gas and the path's start wasn't searched for in DFT. Beside those counts, a second search from 26 new starts, with another learned potential, offered DFT two further paths. The lowest product was also sought by a second search, from new starts.", "zero_point_terms": "They are harmonic, from the vibrations of 15 atoms at and around the reacting bonds, with all the others held.", "warnings": "The optimiser's points go through the program's interface for dynamics, which can warn of a trajectory's energy whenever the search jumps to an unrelated structure. A real change of electronic state at a given structure shows against its single point, and is then listed as a doubt."}, "known_errors": ["Where 17 saddles from the same search were set against experiments, mostly for small molecules on silicon and metals, r²SCAN+rVV10's energy from the gas was off by 0.38 eV on average (70% of their mean size), and too low in 16. Against seven measured activation energies of eliminations from silanes, halodisilanes and germanes in the gas, r²SCAN+rVV10 with zero-point terms was off by 0.18 eV on average (8%), and missed our mark on the changes between like reactions (0.28 eV off, or about 100% of their mean size). On those molecules ωB97M-V (7%) and CCSD(T) (5%) met our marks. The highest step of one atom's removal didn't predict the measured activation energies of eight whole etches of Si and SiO₂, and missed our mark. Three of those, all by halogens or their atoms, had a stage for which no path to a stable product was found, and the other five were off by 0.8 eV on average (about 80%).", "In a random 44 steps with a whole barrier, a harder search from another seed moved that by a mean 0.04 eV (3%), and lowered no highest saddle by over 0.05 eV, but in two it found only a barrier 0.3 or 0.5 eV (5 or 48%) higher. Of eight with a partial or stray path, it lowered one by 1.05 eV (75% of those barriers' mean). Of 11 with no barrier, it gave a saddle in one. ", "Energies are electronic ones, extrapolated to no smearing, with no zero-point, thermal or entropy terms and no spin–orbit coupling. They hold for this slab and coverage, and the slab's size wasn't varied for this case."], "doubts": ["This is the flat monohydride, whereas a wafer that was last cleaned in HF is rougher and richer in H.", "Some of these results are doubtful; see the notes after them."], "reacting_bonds": {"mechanism_searched": "The reacting Si atom gains F, and the Si atom from which it parts gains H. The proton goes by way of H₂O, which takes it and gives up one of its own.", "site_and_mechanism": "by a relay", "bonds_to_form": ["Si49–F81", "O83–H82", "Si41–H84"], "bonds_to_break": ["F81–H82", "O83–H84", "Si49–Si41"]}, "outcome": "One saddle was found on the path.", "values": [{"quantity": "barrier, for a later part of the step", "definition": "The energy of the saddle less that of the adsorbed complex. The path itself starts 0.89 eV above the latter, and no barrier between those two was calculated.", "eV": {"r²SCAN+rVV10": 1.16, "HSE06-D3(BJ)": 1.29, "rev-vdW-DF2": 1.18, "RPBE": 1.53, "ωB97M-V": 1.4}, "agreement": "The slab's 4 methods with dispersion span 0.24 eV, or 21% of r²SCAN+rVV10's value.", "zero_point_term_to_add_eV": {"r²SCAN+rVV10": -0.07}}, {"quantity": "saddle's energy from the gas, for a later part of the step", "definition": "The energy of the saddle less that of the reactants apart. It's negative where the saddle lies below the gas's level.", "eV": {"r²SCAN+rVV10": 0.28, "HSE06-D3(BJ)": 0.51, "rev-vdW-DF2": 0.39, "RPBE": 1.26, "ωB97M-V": 0.56}, "agreement": "The slab's 4 methods with dispersion agree on the sign, and span 0.28 eV, or 100% of r²SCAN+rVV10's value. RPBE, without dispersion, has the same sign as r²SCAN+rVV10.", "zero_point_term_to_add_eV": {"r²SCAN+rVV10": 0.1}}, {"quantity": "reverse barrier, for a part of the step", "definition": "The energy of the saddle less that of the path's end.", "eV": {"r²SCAN+rVV10": 1.53, "HSE06-D3(BJ)": 1.48, "rev-vdW-DF2": 1.45, "RPBE": 1.53, "ωB97M-V": 1.85}, "agreement": "The slab's 4 methods with dispersion span 0.40 eV, or 26% of r²SCAN+rVV10's value.", "zero_point_term_to_add_eV": {"r²SCAN+rVV10": 0.01}}, {"quantity": "adsorption energy", "definition": "The energy of the adsorbed complex less that of the reactants apart. It's negative where the gas binds, before it reacts. Only places near the reacting sites were searched.", "eV": {"r²SCAN+rVV10": -0.88, "HSE06-D3(BJ)": -0.78, "rev-vdW-DF2": -0.8, "RPBE": -0.27, "ωB97M-V": -0.84}, "agreement": "The slab's 4 methods with dispersion agree on the sign, and span 0.10 eV, or 11% of r²SCAN+rVV10's value. RPBE, without dispersion, has the same sign as r²SCAN+rVV10.", "zero_point_term_to_add_eV": {"r²SCAN+rVV10": 0.16}}, {"quantity": "reaction energy", "definition": "The energy of the products apart less that of the reactants apart. It's negative where the step releases energy. The surface after was relaxed from this path's end, and may not be in its lowest form.", "eV": {"r²SCAN+rVV10": -0.9, "HSE06-D3(BJ)": -0.67, "rev-vdW-DF2": -0.78, "RPBE": -0.38, "ωB97M-V": -0.92}, "agreement": "The slab's 4 methods with dispersion agree on the sign, and span 0.25 eV, or 28% of r²SCAN+rVV10's value. RPBE, without dispersion, has the same sign as r²SCAN+rVV10.", "zero_point_term_to_add_eV": {"r²SCAN+rVV10": 0.02}}, {"quantity": "reaction energy before anything leaves", "definition": "The energy of the path's end less that of the reactants apart.", "eV": {"r²SCAN+rVV10": -1.25, "HSE06-D3(BJ)": -0.98, "rev-vdW-DF2": -1.07, "RPBE": -0.27, "ωB97M-V": -1.29}, "agreement": "The slab's 4 methods with dispersion agree on the sign, and span 0.31 eV, or 25% of r²SCAN+rVV10's value. RPBE, without dispersion, has the same sign as r²SCAN+rVV10.", "zero_point_term_to_add_eV": {"r²SCAN+rVV10": 0.09}}, {"quantity": "desorption energy of what leaves", "definition": "The energy of the products apart less that of the path's end. It includes the surface's relaxation afterwards, and no barrier to it was searched for.", "eV": {"r²SCAN+rVV10": 0.35, "HSE06-D3(BJ)": 0.3, "rev-vdW-DF2": 0.29, "RPBE": -0.11, "ωB97M-V": 0.37}, "agreement": "The slab's 4 methods with dispersion agree on the sign, and span 0.08 eV, or 23% of r²SCAN+rVV10's value. RPBE, without dispersion, has the opposite sign to r²SCAN+rVV10.", "zero_point_term_to_add_eV": {"r²SCAN+rVV10": -0.06}}], "notes": ["A separate search over sites and conformers found no product of this equation alone that lies more than 0.05 eV below this path's.", "No rate is given, since the barrier or the vibrations that were calculated don't support one.", "HSE06-D3(BJ)'s values are less sure, since the program warned of the saddle (dispersion reference change)."], "states": {"about": "All of these are r²SCAN+rVV10's, unless a key names another method. An atom's number is its place in the cell, and a bonded neighbour is any atom within about 1.3 times the sum of the covalent radii, which at a saddle can be a mere contact. Energies count from the surface before the step, with any arriving gas far away. An imaginary wavenumber is from DFT's curvature along a direction that the optimiser's model gave, so its size is a lower limit. Stiff vibrations are the harmonic ones above 1300 cm⁻¹, of the atoms around the reacting bonds alone. Bader's charges are left out where their basins were doubtful, and on a slab with covalent bonds between like atoms, where their signs can mislead. Löwdin's are on another scale, and are too positive by the electrons that their orbitals miss, as their mean shows. A slab's gap and edges are those of the whole thin slab at its k-points, surface states and underside included, so they aren't the material's own. Those points omit Γ, so they can overstate even the slab's gap, and serve only to compare states. Where a molecule has no bound empty level, its LUMO is a state of its box. The dipole is the whole cell's, and is positive where its positive end is on top.", "in_order": [{"state": "the surface before the step", "is": "a minimum", "lengths_Å": {"Si49–Si41": 2.35}, "stiff_vibrations_per_cm": [2160, 2166], "bonded_neighbours_Å": {"Si41": "Si49 2.35, Si50 2.35, Si37 2.35, Si34 2.38", "Si49": "F80 1.61, Si41 2.35, Si52 2.41, Ge48 2.39"}, "loewdin_charges_e": {"Si41": -0.03, "Si49": 0.72, "mean of all atoms": 0.04}, "gap_eV": {"r²SCAN+rVV10": 1.65, "HSE06-D3(BJ)": 2.08}, "band_edges_from_the_vacuum_eV": {"r²SCAN+rVV10": {"highest_filled": -5.41, "lowest_empty": -3.76}, "HSE06-D3(BJ)": {"highest_filled": -5.66, "lowest_empty": -3.58}}, "dipole_e_Å": -0.09}, {"state": "the first arriving gas", "is": "a molecule of HF", "lengths_Å": {"F81–H82": 0.92}, "stiff_vibrations_per_cm": [4095], "bonded_neighbours_Å": {"F81": "H82 0.92", "H82": "F81 0.92"}, "loewdin_charges_e": {"F81": -0.46, "H82": 0.53, "mean of all atoms": 0.04}, "homo_lumo_gap_eV": {"r²SCAN+rVV10": 9.73, "HSE06-D3(BJ)": 10.74}}, {"state": "the second arriving gas", "is": "a molecule of H₂O", "lengths_Å": {"O83–H84": 0.96}, "stiff_vibrations_per_cm": [1643, 3811, 3912], "bonded_neighbours_Å": {"O83": "H84 0.96, H85 0.96", "H84": "O83 0.96"}, "loewdin_charges_e": {"O83": -0.73, "H84": 0.43, "mean of all atoms": 0.04}, "homo_lumo_gap_eV": {"r²SCAN+rVV10": 7.22, "HSE06-D3(BJ)": 7.97}}, {"state": "the adsorbed complex", "is": "a minimum off the path, the lowest that was found with the gas whole, which may lie at another site", "energy_eV": -0.88, "lengths_Å": {"O83–H82": 1.53, "F81–H82": 0.97, "O83–H84": 0.96, "H85–F80": 1.85, "F81–Si46": 2.99}, "stiff_vibrations_per_cm": [1635, 2148, 2161, 3088, 3697, 3864], "bonded_neighbours_Å": {"Si46": "Si35 2.35, Si51 2.35, Si54 2.35, Si34 2.38", "F80": "Si49 1.64", "F81": "H82 0.97", "H82": "F81 0.97", "O83": "H84 0.96, H85 0.97", "H84": "O83 0.96", "H85": "O83 0.97"}, "loewdin_charges_e": {"Si46": 0.06, "F80": -0.49, "F81": -0.5, "H82": 0.46, "O83": -0.66, "H84": 0.44, "H85": 0.43, "mean of all atoms": 0.04}, "gap_eV": {"r²SCAN+rVV10": 1.64, "HSE06-D3(BJ)": 2.08}, "dipole_e_Å": 0.37}, {"state": "the path's start", "is": "a minimum", "energy_eV": 0.0, "lengths_Å": {"Si49–F81": 1.77, "O83–H82": 1.08, "Si41–H84": 3.76, "F81–H82": 1.3, "O83–H84": 0.98, "Si49–Si41": 2.51}}, {"state": "the saddle", "is": "a saddle", "energy_eV": 0.28, "lengths_Å": {"Si49–F81": 1.66, "O83–H82": 0.99, "Si41–H84": 1.99, "F81–H82": 1.61, "O83–H84": 1.09, "Si49–Si41": 3.01}, "angles_deg": {"H82–F81–Si49": 126, "Si41–Si49–F81": 84, "F81–H82–O83": 140, "H84–O83–H82": 98, "O83–H84–Si41": 163, "Si49–Si41–H84": 69}, "imaginary_wavenumber_per_cm": 151, "stiff_vibrations_per_cm": [1328, 1576, 1749, 2138, 2154, 3217, 3340], "bonded_neighbours_Å": {"Si41": "Si37 2.35, Si50 2.36, Si34 2.39", "Si49": "F80 1.65, F81 1.66, Si52 2.37, Ge48 2.43", "F81": "Si49 1.66", "H82": "O83 0.99", "O83": "H82 0.99, H85 0.99, H84 1.09", "H84": "O83 1.09"}, "loewdin_charges_e": {"Si41": -0.27, "Si49": 1.06, "F81": -0.48, "H82": 0.45, "O83": -0.49, "H84": 0.32, "mean of all atoms": 0.04}, "gap_eV": {"r²SCAN+rVV10": 1.41, "HSE06-D3(BJ)": 1.81}, "dipole_e_Å": 0.15}, {"state": "the path's end", "is": "a minimum", "energy_eV": -1.25, "lengths_Å": {"Si49–F81": 1.62, "O83–H82": 0.97, "Si41–H84": 1.49, "F81–H82": 1.88, "O83–H84": 2.95, "Si49–Si41": 3.55}, "stiff_vibrations_per_cm": [1636, 2146, 2154, 2194, 3747, 3863], "bonded_neighbours_Å": {"Si41": "H84 1.49, Si37 2.34, Si50 2.34, Si34 2.35", "Si49": "F80 1.61, F81 1.62, Si52 2.38, Ge48 2.44", "F81": "Si49 1.62", "H82": "O83 0.97", "O83": "H85 0.96, H82 0.97", "H84": "Si41 1.49"}, "loewdin_charges_e": {"Si41": 0.17, "Si49": 1.2, "F81": -0.47, "H82": 0.41, "O83": -0.72, "H84": -0.1, "mean of all atoms": 0.04}, "gap_eV": {"r²SCAN+rVV10": 1.76, "HSE06-D3(BJ)": 2.2}, "dipole_e_Å": -0.01}, {"state": "the surface after the step", "is": "a minimum", "lengths_Å": {"Si49–F81": 1.6, "Si41–H84": 1.49, "Si49–Si41": 3.55}, "stiff_vibrations_per_cm": [2155, 2167, 2177], "bonded_neighbours_Å": {"Si41": "H84 1.49, Si37 2.33, Si50 2.34, Si34 2.35", "Si49": "F81 1.60, F80 1.61, Si52 2.38, Ge48 2.44", "F81": "Si49 1.60", "H84": "Si41 1.49"}, "loewdin_charges_e": {"Si41": 0.15, "Si49": 1.23, "F81": -0.47, "H84": -0.09, "mean of all atoms": 0.04}, "gap_eV": {"r²SCAN+rVV10": 1.76, "HSE06-D3(BJ)": 2.2}, "band_edges_from_the_vacuum_eV": {"r²SCAN+rVV10": {"highest_filled": -5.55, "lowest_empty": -3.79}, "HSE06-D3(BJ)": {"highest_filled": -5.82, "lowest_empty": -3.62}}, "dipole_e_Å": -0.17}, {"state": "the leaving gas", "is": "a molecule of H₂O", "lengths_Å": {"O83–H82": 0.96}, "stiff_vibrations_per_cm": [1642, 3811, 3914], "bonded_neighbours_Å": {"H82": "O83 0.96", "O83": "H85 0.96, H82 0.96"}, "loewdin_charges_e": {"H82": 0.43, "O83": -0.73, "mean of all atoms": 0.04}, "homo_lumo_gap_eV": {"r²SCAN+rVV10": 7.22, "HSE06-D3(BJ)": 7.97}}]}, "structures": {"about": "Positions in Å of the reacting groups and the atoms that hold them, with the vacuum along +z. The minima and saddles are r²SCAN+rVV10's. The slab is periodic in its plane, so two bonded atoms may be printed a cell apart.", "the path's start": "Si34 2.75 8.11 12.50; Si37 5.42 5.43 12.26; Si41 4.09 6.61 13.80; Ge48 1.43 4.05 13.80; Si49 3.21 4.79 15.28; Si50 5.91 7.63 14.91; Si52 5.03 3.22 14.98; F80 2.64 3.80 16.50; F81 3.10 6.06 16.52; H82 2.72 7.30 16.61; O83 2.31 8.27 16.83; H84 2.77 9.00 16.38; H85 1.36 8.31 16.55", "the saddle": "Si34 2.78 8.14 12.46; Si37 5.37 5.42 12.30; Si41 4.07 6.66 13.82; Ge48 1.42 4.00 13.86; Si49 3.19 4.32 15.50; Si50 5.92 7.64 14.90; Si52 5.13 3.06 14.98; F80 2.63 3.15 16.52; F81 3.26 5.41 16.74; H82 2.56 6.86 16.78; O83 2.43 7.66 16.20; H84 2.83 7.25 15.27; H85 1.47 7.89 16.10", "the path's end": "Si34 2.71 8.21 12.42; Si37 5.43 5.43 12.22; Si41 4.20 6.84 13.61; Ge48 1.41 3.96 13.89; Si49 3.10 4.15 15.65; Si50 5.95 7.65 14.95; Si52 5.09 3.03 15.00; F80 2.57 3.10 16.76; F81 3.22 5.45 16.60; H82 2.86 7.29 16.49; O83 2.76 8.19 16.16; H84 3.30 5.92 14.36; H85 2.16 8.61 16.78"}, "notes_on_the_results": {"doubts": ["The path's start lies 0.89 eV above the adsorbed complex. No path up to it was converged, so a higher saddle may lie there.", "At the path's start F81–H82 parted already. No saddle was located for that, and one may lie higher."]}, "run_times": ["r²SCAN+rVV10 relaxation, with the learned potential PET-MAD choosing the steps, 10 runs (80 to 85 atoms): 33 to 201 s each on 16 vCPUs (AMD EPYC, AMD EPYC 9755, Intel Xeon, Intel Xeon 6975P-C).", "r²SCAN+rVV10 single point, with a search for lower electronic states, 13 runs (80 to 85 atoms): 61 to 240 s each on 16 vCPUs (AMD EPYC, Intel Xeon).", "search for the step's paths with the learned potential PET-MAD and D3(BJ) (85 atoms): 2,424 s on 16 vCPUs (AMD EPYC).", "starts for a second search with the learned potential PET-MAD and D3(BJ) (85 atoms): 257 s on 8 vCPUs (AMD EPYC).", "searches for saddles and their ends with a learned potential, and not DFT (85 atoms): 44 s on one shared H100.", "single points on a second search's paths with the learned potential PET-MAD and D3(BJ) (85 atoms): 77 s on 4 vCPUs (AMD EPYC).", "r²SCAN+rVV10 relaxation of a molecule in the DFT code, with the learned potential PET-MAD choosing the steps, 3 runs (2 to 3 atoms): 11 to 31 s each on 8 vCPUs (AMD EPYC, Intel Xeon).", "r²SCAN+rVV10 single point of a molecule in the DFT code, with a search for lower electronic states, 3 runs (2 to 3 atoms): 12 to 24 s each on 8 vCPUs (AMD EPYC, Intel Xeon).", "r²SCAN+rVV10 search for saddles and their ends in the DFT code, with the learned potential PET-MAD choosing the steps (85 atoms): 2,053 s on 16 vCPUs (AMD EPYC 9755).", "search for the lowest product with the learned potential PET-MAD and D3(BJ), 2 runs (82 to 85 atoms): 164 to 171 s each on 16 vCPUs (AMD EPYC).", "first guesses at the step's saddles with the learned potential PET-MAD and D3(BJ) (82 atoms): 223 s on 16 vCPUs (AMD EPYC).", "relaxations with a learned potential, and not DFT (82 atoms): 17 s on one shared H100.", "checks of the proposed structures with the learned potential PET-MAD and D3(BJ) (82 atoms): 16 s on 8 vCPUs (Intel Xeon).", "rev-vdW-DF2 single point of a molecule in the DFT code, with a search for lower electronic states, 3 runs (2 to 3 atoms): 9 to 26 s each on 8 vCPUs (AMD EPYC, Intel Xeon).", "RPBE single point of a molecule in the DFT code, with a search for lower electronic states, 3 runs (2 to 3 atoms): 6 to 13 s each on 8 vCPUs (AMD EPYC, Intel Xeon).", "HSE06-D3(BJ) single point of a molecule in the DFT code, with a search for lower electronic states, 3 runs (2 to 3 atoms): 12 to 24 s each on 8 vCPUs (AMD EPYC, Intel Xeon).", "ωB97M-V single point of a molecule in the DFT code, with a search for lower electronic states, 3 runs (2 to 3 atoms): 30 to 67 s each on 8 vCPUs (AMD EPYC, Intel Xeon).", "rev-vdW-DF2 single point, with a search for lower electronic states (80 atoms): 38 s on 16 vCPUs (AMD EPYC).", "RPBE single point, with a search for lower electronic states (80 atoms): 64 s on 16 vCPUs (Intel Xeon).", "HSE06-D3(BJ) single point, with a search for lower electronic states (80 atoms): 15 s on one H200.", "ωB97M-V single point, with a search for lower electronic states (80 atoms): 33 s on one H200.", "rev-vdW-DF2 single points on 4 structures in the DFT code, with a search for lower electronic states (85 atoms): 217 s on 16 vCPUs (AMD EPYC).", "RPBE single points on 4 structures in the DFT code, with a search for lower electronic states (85 atoms): 256 s on 16 vCPUs (AMD EPYC).", "HSE06-D3(BJ) single points on 4 structures in the DFT code, with a search for lower electronic states (85 atoms): 1,328 s on 16 vCPUs (AMD EPYC).", "ωB97M-V single points on 4 structures in the DFT code, with a search for lower electronic states (85 atoms): 5,262 s on 16 vCPUs (AMD EPYC).", "r²SCAN+rVV10 force constants by finite differences in the DFT code, 5 runs (80 to 85 atoms): 800 to 1,774 s each on 16 vCPUs (Intel Xeon).", "r²SCAN+rVV10 force constants by finite differences in the DFT code, 3 runs (2 to 3 atoms): 25 to 81 s each on 8 vCPUs (AMD EPYC, Intel Xeon)."]}